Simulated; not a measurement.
{"step": "SiF2I2* → SiF2I* + I*", "face": "NbSi₂(10-12)", "about": "Part of a network of reactions for the thermal atomic layer deposition of NbSi2 on itself. The slab was cut from the crystal at rev-vdW-DF2's lattice (a = 4.810, c = 6.607 Å), and is 7.6 Å thick, with its lowest 52% of atoms held and Si outermost. In rev-vdW-DF2 it had the lowest surface energy, by only 1 to 3%, of 24 endings of 6 low-index faces that aren't polar, each in its smallest cell, at chemical potentials midway between those of the film's equilibria with its two neighbouring solids. In rev-vdW-DF2's tests of this slab with Cl, CO and an adatom, a finer k-mesh than the energies' moved an energy of adsorption by up to 0.006 eV (0.5%), a wider cell (where the site was the same) by 0.01 eV (1.0%), and more held layers by 0.03 eV (2.5%), where the percentages are of those energies' mean size.", "method": "Plane-wave PAW DFT in our DFT code. rev-vdW-DF2 made the structures and vibrations, from starts that learned potentials proposed, and r²SCAN+rVV10, optB88-vdW and RPBE are single points on those structures. optB88-vdW is close kin to rev-vdW-DF2, so their agreement shows little, and RPBE has no dispersion, so it binds large fragments too weakly. A star marks what is adsorbed. Each fragment is alone in its cell on a clean face, where a film that grows is crowded and rough. Energies are electronic, with no zero-point energy unless they say so. The slab is Nb27Si60, with its lowest 45 atoms held, in a cell of 1.53 nm² by 25 Å, with a dipole correction. Its k-mesh is 2×2 shifted for structures and 3×3 shifted for energies, which are extrapolated from a Gaussian smearing of 0.2 eV. Each energy had a search for lower electronic states. rev-vdW-DF2's also tested for a magnet, and the other methods have spin only where it found one. Wavenumbers are with the slab held still, so by the reduced mass the stretch of a bond to one of its atoms is too low, by up to about half where that atom is much the lighter. Reactants and products are each at their lowest found, and apart, from runs that aren't among those timed here. For a metal complex that any cycle doses, a whole silane, H2, O2, O3 and N2O, that is only among the forms in which it lands from the gas. Free molecules and solids were relaxed in rev-vdW-DF2 too, in cells and meshes of their own, and each method has one cutoff for them and the slab. Atoms count as bonded within 1.22 times the sum of their covalent radii plus 0.1 Å, and hollows of different stacking aren't told apart.", "search": "The learned potential PET-MAD began 18 scans and 40 guesses with the bonds half made, and refined the lowest, which it also tried at 24 other places. Another learned potential climbed from 32 copies of the lowest tops. DFT tried 4 of the lowest paths, and a lower one may exist. Moves between sites and conformers are taken to be faster than the step. One calculator jumped between all these structures, which is the likely cause of any warning on its trajectory's energy.", "known_errors": ["Against 15 barriers of small molecules on Ru, Rh, Ir and NiAl, derived from measurements (three are those of functionals that match molecular beams, one of them RPBE), the mean absolute error was 0.41 eV (46% of the mean size) in rev-vdW-DF2, 0.50 (55%) in r²SCAN+rVV10, 0.35 (39%) in optB88-vdW and 0.16 (18%) in RPBE. On average rev-vdW-DF2 put the 7 from the gas 0.56 eV (77%) too low, the 5 splittings on the surface 0.29 eV (31%) too low and the 3 recombinations 0.28 eV (22%) too high. In rev-vdW-DF2, 29 differences between them of over 0.2 eV (0.87 on average) were 58% off, and 86% had the right sign. So rev-vdW-DF2 missed our pass mark (0.2 eV and 25%, with differences under 50% off and 85% right in sign). RPBE met it. Trends between faces are barely tested. No measured case had a halogen, a precursor or a large ligand, or was on Mo or a silicide.", "A random 162 steps were searched again on PET-MAD alone, about three times as hard and from another seed. In rev-vdW-DF2 its top was over 0.1 eV lower (about 14% of a typical barrier) in 24, and that much higher in 11. Only 10 of the lower ones were converged saddles that lead to the products, and those were at most 0.5 eV lower.", "As a test of the program alone, VASP made r²SCAN+rVV10 single points on the same structures for 1099 steps of smaller fragments without spin. Its barriers differed from our DFT code's by a mean 0.004 eV (0.6% of their mean size), and by at most 0.03."], "outcome": "The top is a saddle that was converged on DFT's forces, with a negative curvature along its mode. DFT relaxations from its two sides gave the structures before and after it. Those could stop at 0.05 eV/Å, so either may be a shelf and no true minimum. The saddle's mode hardly changes the reacting Si–I distance, so it's mainly another motion, such as a turn, a slide or an approach to the slab.", "top_above_the_reactants_eV": {"rev-vdW-DF2": 0.14, "r²SCAN+rVV10": 0.18, "optB88-vdW": 0.16, "RPBE": 0.25, "range": "0.11 eV, 60% of their mean size (0.04 eV without RPBE)"}, "top_above_the_free_molecule_eV": {"rev-vdW-DF2": -0.41, "r²SCAN+rVV10": -0.35, "optB88-vdW": -0.44, "RPBE": 0.55, "range": "0.99 eV, 226% of their mean size (0.09 eV without RPBE)", "signs": "differ, but only by RPBE's"}, "reaction_energy_eV": {"rev-vdW-DF2": -1.62, "r²SCAN+rVV10": -1.63, "optB88-vdW": -1.51, "RPBE": -1.23, "range": "0.40 eV, 27% of their mean size (0.12 eV without RPBE)", "signs": "agree"}, "rates": {"about": "By transition-state theory, at kT/h over the highest in free energy of the top and the two sides, with no tunnelling, diffusion or count of equivalent paths. Where two fragments meet, a constant is per site, and is to be multiplied by both coverages. The adsorbate's atoms vibrate harmonically on a rigid slab, with imaginary modes and those under 50 cm⁻¹ raised to that, which understates the entropy of what is loosely bound.", "°C": [200, 300, 400], "forward": {"rev-vdW-DF2_zero_point_change_to_the_top_eV": -0.01, "rev-vdW-DF2_prefactor_over_the_top_at_300_°C_per_s": "2.8e+12", "log10_rate_constant_per_s": {"rev-vdW-DF2": [11.1, 11.4, 11.5], "r²SCAN+rVV10": [10.6, 10.9, 11.2], "optB88-vdW": [10.9, 11.2, 11.4], "RPBE": [9.9, 10.3, 10.7], "range": [1.2, 1.1, 0.8], "range_without_RPBE": [0.5, 0.5, 0.3]}}, "backward": {"rev-vdW-DF2_zero_point_change_to_the_top_eV": 0.0, "rev-vdW-DF2_prefactor_over_the_top_at_300_°C_per_s": "2.8e+12", "log10_rate_constant_per_s": {"rev-vdW-DF2": [-6.3, -3.0, -0.7], "r²SCAN+rVV10": [-6.9, -3.5, -1.1], "optB88-vdW": [-5.4, -2.3, -0.1], "RPBE": [-3.4, -0.7, 1.3], "range": [3.5, 2.8, 2.4], "range_without_RPBE": [1.5, 1.2, 1.0]}}, "from_the_gas": {"about": "Of an ideal gas that is trapped at every collision, and then either leaves or takes this step, on 15 sites a nm².", "collisions_per_site_and_s_at_10_Pa": [4500.0, 4100.0, 3800.0], "log10_chance_per_collision": {"rev-vdW-DF2": [-0.7, -1.2, -1.6], "r²SCAN+rVV10": [-1.3, -1.7, -2.0], "optB88-vdW": [-0.5, -1.0, -1.4], "RPBE": [-10.9, -9.7, -8.8], "range": [10.4, 8.7, 7.4], "range_without_RPBE": [0.8, 0.7, 0.6]}}}, "in_rev-vdW-DF2": {"apart": {"SiF2I2*": "I to 1 Nb", "SiF2I*": "Si to 1 Nb; I to 1 Nb and 1 Si", "I*": "I to 1 Nb and 1 Si"}, "along_the_path": {"before": {"eV_against_the_top_on_the_structures_mesh": -0.09, "parting_Si2–I5_Å": 2.5, "bonded": "I to 1 Nb"}, "top": {"eV_against_the_top_on_the_structures_mesh": 0.0, "parting_Si2–I5_Å": 2.53, "bonded": "I to 1 Nb (×2)"}, "after": {"eV_against_the_top_on_the_structures_mesh": -1.19, "parting_Si2–I5_Å": 3.7, "bonded": "Si to 1 Si; I to 1 Nb; I to 2 Nb and 1 Si"}}, "at_the_top": {"bonds_to_the_slab_Å": {"I4–Nb(s)": [3.35], "I5–Nb(s)": [3.11]}, "own_bonds_Å": {"F1–Si2": 1.59, "Si2–F3": 1.6, "Si2–I4": 2.52, "Si2–I5": 2.53}, "bader_charge_e": -0.1, "bader_charges_e": {"F1": -0.85, "Si2": 2.22, "F3": -0.84, "I4": -0.29, "I5": -0.34}, "work_function_eV": {"clean": 4.98, "with_it": 4.79}, "d_band_centre_of_the_bonded_atoms_when_clean_eV": 0.64, "largest_move_of_a_slab_atom_Å": 0.19, "wavenumbers_cm-1": "8i 23 25 35 42 56 80 133 142 155 163 324 384 822 899", "structure_Å": "F1 0.00 0.00 3.40; Si2 1.43 -0.69 3.49; F3 1.80 -0.81 5.04; I4 1.34 -2.96 2.38; I5 3.11 0.88 2.42; Nb(s) 0.03 -3.20 -0.70; Nb(s) 3.25 0.39 -0.65"}}, "notes": ["SiF2I2* is taken as it lands from the gas, with no full bond from its Si to the slab. A form with one may be much lower, and may be the one in which it lands on another face.", "In RPBE the reactant lies above the free molecule at this structure, so that method's rates here mean little."], "run_times": ["a search for a fragment's poses with the learned potential PET-MAD (92 atoms): 730 s on 16 vCPUs (Intel Xeon).", "a search for a step's saddles with the learned potential PET-MAD (92 atoms): 1,231 s on 16 vCPUs (AMD EPYC).", "rev-vdW-DF2 search for a saddle and its ends in our DFT code, with the learned potential PET-MAD choosing the steps, 2 runs (92 atoms): 657 to 739 s each on 16 vCPUs (AMD EPYC).", "rev-vdW-DF2 relaxation of a slab in our DFT code (87 atoms): 33 s on 16 vCPUs (AMD EPYC).", "rev-vdW-DF2 single point on a slab in our DFT code, with a search for lower electronic states, 3 runs (87 to 92 atoms): 16 to 210 s each on 16 vCPUs (AMD EPYC).", "r²SCAN+rVV10 single point on a slab in our DFT code, with a search for lower electronic states, 2 runs (87 to 92 atoms): 89 to 155 s each on 16 vCPUs (AMD EPYC).", "optB88-vdW single point on a slab in our DFT code, with a search for lower electronic states, 2 runs (87 to 92 atoms): 48 to 165 s each on 16 vCPUs (AMD EPYC, Intel Xeon).", "RPBE single point on a slab in our DFT code, with a search for lower electronic states, 2 runs (87 to 92 atoms): 24 to 47 s each on 16 vCPUs (AMD EPYC).", "searches for saddles and their ends with a learned potential, and not DFT (92 atoms): 62 s on one shared H100.", "rev-vdW-DF2 force constants of an adsorbate by finite differences in our DFT code (92 atoms): 1,420 s on 16 vCPUs (Intel Xeon)."]}